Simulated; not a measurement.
{"series": "Fluorite oxides with 2 Sn on cation sites, in a cell of 32 formula units, as a (111) film at -2% strain", "what_changes": "the host", "about": "These values are gathered from the members' own records, and the series may have further members that aren't given here. A pair of members is compared in the methods that have both. The methods disagree on it if two put it in opposite orders, each by more than any stated margin, and it's otherwise too close to tell if one is within that margin. Signs are counted likewise. A percentage is null where the mean size is within the margin. Agreement between methods doesn't show that they're right.", "quantities": [{"quantity": "the monoclinic (P2₁/c) phase's energy over that of the polar phase in the film's named orientation, in meV per formula unit"}, {"quantity": "the tetragonal (P4₂/nmc) phase's energy over that of the polar phase in the film's named orientation, in meV per formula unit"}, {"quantity": "the best-oriented polar phase's energy over that of the polar phase in the film's named orientation, in meV per formula unit"}, {"quantity": "the polar phase's gap, in eV", "methods_and_checks": ["DFT, from structures that the learned potential PET-MAD proposed. Each semilocal functional has its own relaxations, and any other method is a single point on those of r²SCAN+rVV10. A film is a bulk cell, strained from its own composition's stress-free polar phase. The gap counts a defect's level. The nearest checks against measurements follow. The HSE06 gap, against a film of Hf0.5Zr0.5O2: 6% too high on 1 value (mark 10%). This met our marks."], "members": [{"member": "Hf0.5Zr0.5O2"}, {"member": "HfO2"}, {"member": "ZrO2"}], "agreement": {"margin": 0.03, "all methods": {"on_each_member's_sign": {"agree": 3, "disagree": 0}, "on_each_pair's_order": {"agree": 3, "disagree": 0}}}}, {"quantity": "the barrier to uniform reversal by the tetragonal structure, in meV per formula unit"}, {"quantity": "the barrier to uniform reversal across the cation planes, in meV per formula unit"}, {"quantity": "the barrier on the lowest free path found, in meV per formula unit"}, {"quantity": "the polarisation that reverses by the tetragonal structure, in μC/cm²", "methods_and_checks": ["DFT, from structures that the learned potential PET-MAD proposed. Each semilocal functional has its own relaxations, and any other method is a single point on those of r²SCAN+rVV10. A film is a bulk cell, strained from its own composition's stress-free polar phase. The nearest checks against measurements follow, for r²SCAN+rVV10. The polarisation by the tetragonal route, against spontaneous ones inferred from Y-doped HfO2 films: 12% off on 3 values (mark 20%). This met our marks. That polarisation, against √3 times the remanent one of (111) HfO2 films with Ce, Y or Zr: 2.1 times as large on 5 values (mark 20%); the changes are 46% off; 2 of 2 go the right way. This missed our marks. A remanent value counts only the part of a film that is polar and switches."], "members": [{"member": "Hf0.5Zr0.5O2"}, {"member": "HfO2"}, {"member": "ZrO2"}], "agreement": {"margin": 0.3, "all methods": {"on_each_member's_sign": {"agree": 3, "disagree": 0}, "on_each_pair's_order": {"agree": 0, "disagree": 0, "too_close_to_tell": 3}}}}, {"quantity": "the polarisation that reverses across the cation planes, in μC/cm²", "methods_and_checks": ["DFT, from structures that the learned potential PET-MAD proposed. Each semilocal functional has its own relaxations, and any other method is a single point on those of r²SCAN+rVV10. A film is a bulk cell, strained from its own composition's stress-free polar phase. The nearest checks against measurements follow, for r²SCAN+rVV10. The polarisation by the tetragonal route, against spontaneous ones inferred from Y-doped HfO2 films: 12% off on 3 values (mark 20%). This met our marks. That polarisation, against √3 times the remanent one of (111) HfO2 films with Ce, Y or Zr: 2.1 times as large on 5 values (mark 20%); the changes are 46% off; 2 of 2 go the right way. This missed our marks. A remanent value counts only the part of a film that is polar and switches."], "members": [{"member": "Hf0.5Zr0.5O2"}, {"member": "HfO2"}, {"member": "ZrO2"}], "agreement": {"margin": 0.3, "all methods": {"on_each_member's_sign": {"agree": 3, "disagree": 0}, "on_each_pair's_order": {"agree": 3, "disagree": 0}}}}]}